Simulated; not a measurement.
{"formula": "Pt2Te", "space_group": "P6_3/mmc", "property": "band gap", "method": {"name": "HSE06, without phonons or spin–orbit coupling, but for the values that name the coupling", "program": "dft", "known_error": "In our tests HSE06 closed several narrow gaps, of up to 0.3 eV, and an optical one of 0.75 eV. A zero can also be false where the real crystal has a lower symmetry."}, "notes": ["The calculation keeps the crystal's symmetry, so it could miss a gap that needs orbitals or charges to order, or atoms to pair."], "values": {"band_gap_eV": 0.0, "band_gap_with_spin_orbit_eV": 0.0}, "structure": {"cell": {"a": 3.91, "c": 8.866}, "sites": [["Pt", "4f", "1/3", "2/3", 0.0841], ["Te", "2b", 0, 0, 0.25]], "relaxed_in": "r²SCAN", "starting_structure": "a calculated one from the Alexandria database"}, "ground_state": {"method": "r²SCAN", "program": "dft", "energy_above_hull_meV_per_atom": 65, "band_gap_eV": 0.0, "band_gap_with_spin_orbit_eV": 0.0, "magnetic_order": "none"}, "notes_on_the_results": {"notes": ["When HSE06 is made self-consistent with spin–orbit coupling, there is still no gap."]}, "run_times": {"this_property": ["HSE06 single point with band energies (6 atoms, 147 k-points, bands at 4 k-points): 44 s on 16 vCPUs (Intel Xeon).", "HSE06 single point (6 atoms, 147 k-points): 24 s on 16 vCPUs (AMD EPYC).", "r²SCAN+SOC single point with band energies (6 atoms, 324 k-points, with a search for the band edges over many further k-points): 8 s on 16 vCPUs (AMD EPYC).", "HSE06+SOC single point with band energies (6 atoms, 147 k-points, bands at 3 k-points): 3.4 min on 16 vCPUs (AMD EPYC).", "Together these used 75 vCPU-minutes."]}}